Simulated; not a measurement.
{"formula": "Eu2Ir2O7", "space_group": "Fd-3m", "property": "Mössbauer parameters", "of": {"nucleus": "151Eu"}, "method": {"name": "r²SCAN", "program": "dft", "known_error": "In our tests its isomer shifts missed 26 measured ones by 1.3 mm/s on average, of a range of 14."}, "notes": ["The parameters are for atoms at rest. Velocities are for the γ ray of 21.54 keV. The coupling is eQVzz, for the ground level's tabulated quadrupole moment Q of +903 mb (Stone, IAEA, INDC(NDS)-0833, 2021).", "The isomer shift is against EuF₃, from the density at the nucleus by a straight line that is fitted to the measured shifts of 26 sites. It spreads the shifts of Eu(II) about half as widely again as they are measured. For Eu(III) it has held only in oxides and a fluoride. Beside Cl and Br, r²SCAN left that ion partly divalent, and its shift 4 mm/s too low. We haven't compared this nucleus's calculated couplings with measured ones.", "Spin–orbit coupling is left out, which can move the gradients at and beside Eu and Ir. In our tests it moved some heavy elements' by next to nothing, and Bi's in Bi₂Se₃ by over half.", "The gradients are those of the magnetic state, whose order, uneven filling of the orbitals or slight distortion can give a site a gradient or an asymmetry that the structure's symmetry forbids.", "In a metal, Eu that is really trivalent or of intermediate valence can come out too nearly divalent, with a shift that is several mm/s too low.", "The remaining notes are on the crystal's structure and ground state.", "r²SCAN can make the volume of a compound of divalent Eu 5% too small. It also binds trivalent Eu too weakly, by about 0.6 eV for each Eu atom beyond its usual error, in our test against measurement.", "r²SCAN can choose the wrong magnetic order in a metal."], "caution": "The crystal's structure or ground state is in some doubt; see the notes after the results.", "values": {"sites": {"Eu": {"isomer_shift_mm_per_s": -1.6, "quadrupole_coupling_mm_per_s": null}}}, "structure": {"origin_choice": 2, "cell": {"a": 10.294}, "sites": [["Eu", "16c", 0, 0, 0], ["Ir", "16d", 0.5, 0.5, 0.5], ["O", "8a", 0.125, 0.125, 0.125], ["O", "48f", 0.4203, 0.125, 0.125]], "relaxed_in": "r²SCAN", "starting_structure": "a calculated one from the Materials Project"}, "ground_state": {"method": "r²SCAN", "program": "dft", "energy_above_hull_meV_per_atom": 0, "magnetic_order": "ferromagnetic"}, "notes_on_the_results": {"notes": ["At Eu the calculation gives a quadrupole coupling eQVzz of −26.83 mm/s, from Vzz = −21.3 along ⟨111⟩ (towards a neighbouring O) and η = 0, with Vzz in 10²¹ V/m².", "No quadrupole coupling is given as a value, since the f shell isn't half full, and this calculation can't be relied on for which of its orbitals are filled.", "No hyperfine field is given, since in our tests at Eu and Gd its contact part was 3 to 8 times the whole measured field.", "The remaining notes are on the crystal's structure and ground state.", "Its Eu has a moment of about 6 μB, which marks it as trivalent, or nearly so. The real trivalent ion has no moment in its ground state, since its orbital moment, which is left out here, cancels its spin. r²SCAN also puts its one empty majority-spin 4f level at or just above the Fermi level, which closes any real gap or makes it far too narrow.", "r²SCAN puts europium's filled 4f states too high, which often closes a gap, and then makes its magnetic order unreliable. In that functional the crystal's electrons nearly fill whole bands, so the real one may well be a semiconductor."]}, "run_times": {"this_property": ["r²SCAN single point with electric field gradients, 2 runs (22 atoms, spin-polarised): 36 s (7×7×7 k-mesh) and 46 s (9×9×9 k-mesh) on 16 vCPUs (AMD EPYC)."]}}